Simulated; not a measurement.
{"formula": "In2NpBr8", "space_group": "C2/m", "property": "relaxed structure and formation energy", "method": {"name": "r²SCAN+rVV10", "program": "dft", "known_error": "On compounds of Pa to Cm in our tests, with or without rVV10, it missed over 50 measured formation enthalpies by 0.07 to 0.08 eV per atom and 147 volumes by 2.2% on average."}, "notes": ["A learned potential took the relaxation's first steps, and DFT finished it. No distortion of lower symmetry was looked for, except any that an order of spins or orbitals brings, so the crystal may be unstable against one.", "The values with spin–orbit coupling rest on a further run, with no atom moved and the spins started along c. All the others leave it out. With Pa to Cm we haven't tested the coupling's effect on the formation energy against measurement, and it can differ much between functionals and between programs.", "The hull is built from a list of measured and predicted phases of these elements, in the same method. Most of those were relaxed by a learned potential and then loosely by DFT, which in a few left the potential's cell as it was.", "In our tests the cohesive energies of Th to Cm missed by up to 1 eV per atom.", "A label such as Br1 counts that element's sites, in the structure's order.", "The formation energy is relative to fcc In, α-Np and solid Br₂.", "Our list of phases has no other structure of this formula, so none was compared.", "A partly filled 5f shell has several states in r²SCAN, and a calculation can end in one that is up to 0.1 eV per atom above the lowest, with another gap and another ranking of the magnetic orders.", "The moments on neptunium are the spins alone, without the orbital moment, which opposes the spin and is usually as large or larger. The real moments on neptunium, and their order, may be quite different, or they may vanish.", "Neptunium has no stable isotope, so this crystal is radioactive.", "r²SCAN+rVV10 can choose the wrong magnetic order, or give one to a crystal that really has none."], "caution": "Some of these results are doubtful; see the notes after them.", "structure": {"cell": {"a": 12.908, "b": 7.982, "c": 9.135, "beta": 119.68}, "sites": [["In", "4i", 0.0997, 0, 0.6574], ["Np", "2a", 0, 0, 0], ["Br", "4i", 0.2139, 0, 0.2776], ["Br", "4i", 0.315, 0, 0.7497], ["Br", "8j", 0.0793, 0.2402, 0.8459]], "relaxed_in": "r²SCAN+rVV10", "before_relaxation": {"source": "a calculated one from the Alexandria database", "space_group": "C2/m", "cell": {"a": 12.958, "b": 9.751, "c": 9.525, "beta": 123.47}, "sites": [["In", "4i", 0.0974, 0, 0.6693], ["Np", "2a", 0, 0, 0], ["Br", "4i", 0.2353, 0, 0.263], ["Br", "4i", 0.3246, 0, 0.7926], ["Br", "8j", 0.0584, 0.1994, 0.8326]]}}, "values": {"formation_energy_eV_per_atom": -1.169, "energy_above_hull_meV_per_atom": 159, "cohesive_energy_eV_per_atom": 3.17, "band_gap_eV": 1.36, "gap_is_direct": false, "least_direct_gap_eV": 1.4, "density_g_per_cm3": 4.49, "volume_Å3_per_atom": 37.16, "magnetic_order": "ferromagnetic", "kind_of_order_is_decided_in_this_method": false, "net_moment_μB_per_formula_unit": 3.0, "formation_energy_with_spin_orbit_eV_per_atom": -1.164, "band_gap_with_spin_orbit_eV": 1.38, "dimensions_of_bonding": 1, "is_polar": false, "nearest_neighbours_Å": {"In–Br": 2.47, "Np–Br": 2.67}, "neighbours": {"In": "3 Br (1 at 2.47 and 2 at 2.68 Å) and 1 In at 2.75 Å [InBr₃, with angles of 92 and 103°]", "Np": "6 Br (2 at 2.67 and 4 at 2.85 Å) [NpBr₆ octahedron, angles 84 to 96°]", "Br1": "1 Np at 2.67 Å", "Br2": "1 In at 2.47 Å", "Br3": "1 In at 2.68 Å and 1 Np at 2.85 Å"}, "shortest_distances_of_other_pairs_Å": {"In–Np": 3.93}, "lowest_mixture_of_other_formulas": [{"formula": "InBr3", "space_group": "C2/m", "share_of_atoms": 0.545, "formation_energy_eV_per_atom": -1.007, "structure_is_from": "the Materials Project"}, {"formula": "NpBr3", "space_group": "P6_3/m", "share_of_atoms": 0.273, "formation_energy_eV_per_atom": -1.952, "structure_is_from": "the Materials Project"}, {"formula": "In2NpBr5", "space_group": "Pnma", "share_of_atoms": 0.182, "formation_energy_eV_per_atom": -1.352, "structure_is_from": "Alexandria"}], "energy_above_that_mixture_meV_per_atom": 159}, "notes_on_the_results": {"notes": ["Another state ties with parallel spins, which are shown by convention.", "The crystal's relaxation moved far from the starting structure.", "Through its 3 Br, In shares an edge with 1 Np. Through its 6 Br, Np shares edges with 2 In.", "The strongest bonds, judged by their lengths, form chains, and the shortest contact between those is Br–Br at 3.71 Å.", "The magnetic order is undecided, since the lowest states are too close to rank with confidence. The spins lie 7.6 Å or more apart and hardly couple, so they would be paramagnetic at all but the lowest temperatures.", "The gap depends on the order: in r²SCAN+rVV10 and on the same k-points, another state, with opposed spins and no net moment, has a gap that is 0.12 eV wider.", "The band gap is indirect, from the zone-boundary point k = (0, 0, 0.5) to the zone-boundary point k = (1, 0, 0). Both edges of the gap belong to the majority spin. The least direct gap within one spin lies at the zone-boundary point k = (1, 0, 0). r²SCAN puts the filled 5f levels of neptunium too high and the empty ones too low, so the real gap may be much wider than r²SCAN's, as it was by 1.5 to 2 eV in our tests of three dioxides. Here k is in the reciprocal axes of the conventional cell."]}, "run_times": {"relaxation_and_ground_state": ["The learned potential PET-OMat, first guess at the structure, which DFT may not use (11 atoms): 10 s on 4 vCPUs (AMD EPYC).", "r²SCAN+rVV10 single point, 6 runs (11 atoms): from 18 s (24 k-points, light settings) to 67 s (18 k-points, spin-polarised) on 4 vCPUs (AMD EPYC), summing to 3.6 min.", "r²SCAN+rVV10 single point, 10 runs (spin-polarised, light settings): from 16 s (22 atoms, 12 k-points) to 73 s (22 atoms, 30 k-points) on 16 vCPUs, summing to 5.0 min.", "r²SCAN+rVV10 relaxation, 5 runs (spin-polarised): from 44 s (11 atoms, 24 k-points, 2 steps) to 8.0 min (11 atoms, 18 k-points, 20 steps) on 16 vCPUs, summing to 16 min.", "r²SCAN+rVV10 single point with band energies, 3 runs (11 atoms, spin-polarised): from 39 s (96 k-points, bands at 72 k-points) to 84 s (96 k-points, bands at 22 k-points) on 16 vCPUs, summing to 3.2 min.", "r²SCAN+rVV10+SOC single point with band energies (11 atoms, 16 k-points, bands at 14 k-points): 53 s on 16 vCPUs (AMD EPYC).", "Together these used 7.0 vCPU-hours."]}}